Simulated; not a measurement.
{"property": "how strain changes a hop's barrier", "host": "4H-SiC", "formula": "SiC", "defect": "an interstitial Mn", "symbol": "Mn_i", "method": "Plane-wave PAW DFT, in a supercell of 160 sites with one k-point away from Γ, Gaussian smearing of 0.01 eV and no symmetry, at 0 K and without vibrations, dispersion or spin–orbit coupling. The starts are the lowest form and the highest saddle of the lowest path for long-range travel that a search with elastic bands had found in r²SCAN, without strain and with an older build. r²SCAN relaxed the atoms to 0.005 eV/Å without strain, and to 0.01 at each strain of the series. The saddle, to twice those forces, came from a minimum-mode search that tested its curvature and order once but not its ends, and was mostly followed by relaxations across that mode and our own Newton steps along it. HSE06 and PBEsol each moved the atoms again, without strain. Each method has its own lattice and elastic constants, and its cutoff's middle is 570 eV in r²SCAN, 390 eV in HSE06 and 390 eV in PBEsol. Each relaxed cell was searched for lower electronic states, with an open shell's net spin held. A strained one starts from the unstrained structure and magnetic order, so another form may come lower under strain. Dipoles come from the stress less the perfect supercell's, averaged over the defect's own symmetry. Charged formation energies have Kumagai and Oba's correction, with r²SCAN's static permittivity and its slope in the strain. Their dipoles take the band edge's own slope, in place of the program's estimated offset. A barrier is a plain difference of energies.", "known_error": "This kind missed its check against measurements. The main methods missed five measured migration volumes, all small, by 93% of their mean size on average. Only one was in a host with a gap, germanium, where r²SCAN has the right sign but over twice the size. No saddle's anisotropy was checked. A migration volume can depend on the supercell's size, mostly in oxides and Ge. In r²SCAN a larger supercell changed 13 of 77 migration volumes by over 10% and 0.5 Å³, with a median of 19% among those. Ten of them were among the 32 in oxides, and two among the five in Ge.", "definitions": "Strain and stress are positive in tension. The conventional cell's a lies along x and its b in the plane of x and y, and tensors are listed as xx, yy, zz, yz, xz and xy. The elastic dipole is minus the formation energy's slope in the strain, with the atoms' chemical potentials fixed. The relaxation volume is that energy's slope in the pressure, where 1 Å³ is 6.24 meV/GPa. It's the crystal's change of volume at a fixed number of sites. An atom's listed neighbours are only its nearest, and may leave out bonds that are over about a tenth longer. A charged defect's values depend on where its electrons go, and have the Fermi level tied to the valence band's top unless they name the conduction band. Where a strain splits either edge, dipoles and slopes take its mean. The barrier is the saddle's energy over the lowest form's, which needn't lie beside it, and leaves out the defect's formation. The migration dipole is the saddle's less the mean over the lowest form's orientations, and a positive migration volume means that pressure raises the barrier. Under biaxial strain the crystal is a film on the named plane with a free face, and under uniaxial stress a bar along the named direction with free sides, both by linear elasticity. Slopes are for the printed orientation under each equivalent plane or direction. The series takes at each sign the one that lowers the energy most, as if the defect could turn, and does so for the form and the saddle separately, so it gives the easiest copy of this hop, which needn't be enough for long-range travel. The barrier's slopes hold only while a strain splits the lowest form's orientations by less than kT.", "notes": ["This charge needn't be the stable one at a given Fermi level.", "Without strain, one such path runs only within one plane, or any equivalent one, and the search found none as low that spreads further.", "All the methods share a supercell and k-point that needn't have the host's symmetry. Where an unpaired electron has nearly equal orbitals to choose from, that can pick one or turn the dipole."], "host_crystal": {"space_group": "P6_3mc", "a_b_c_Å": {"r²SCAN": [3.078, 3.078, 10.077], "HSE06": [3.073, 3.073, 10.056], "PBEsol": [3.078, 3.078, 10.075]}, "volume_per_atom_Å3": {"r²SCAN": 10.33, "HSE06": 10.28, "PBEsol": 10.33}, "bulk_modulus_GPa": {"r²SCAN": 227, "HSE06": 233, "PBEsol": 222}, "elastic_constants_in_r²SCAN_GPa": {"C11": 525, "C12": 108, "C13": 51, "C33": 573, "C44": 172, "C66": 208}, "band_gap_eV": {"r²SCAN": 2.61, "HSE06": 3.15, "PBEsol": 2.12}, "gap_under_pressure_meV_per_GPa": {"r²SCAN": 2.3, "HSE06": 2.4, "PBEsol": 1.1}}, "lowest_form": {"charge": 2, "net_spin_μB": 5, "structure_in_r²SCAN": {"point_group_within_0.04_Å": "3m", "in_words": "One Mn lies between the sites, with 4 C at 1.95 to 1.96 Å and 6 Si at 2.34 to 2.35 Å. The largest moments, in μB, are 3.12 on Mn, 0.20 on C, 0.19 on C and 0.19 on C.", "nearest_atoms_Å": ["Mn 0.00 0.00 0.00", "C 0.00 -1.84 0.65", "C -1.60 0.92 0.65", "C 1.60 0.92 0.65", "C 0.00 0.00 -1.96", "Si -1.65 -0.95 1.35", "Si 1.65 -0.95 1.35", "Si 0.00 1.91 1.35", "Si 1.65 0.96 -1.36", "Si 0.00 -1.91 -1.37", "Si -1.65 0.95 -1.36"]}, "Bader_charges_and_volumes_in_r²SCAN": "Mn +0.86 e and 8.3 Å³; the perfect host's C -2.89 e and 16.5 Å³; the perfect host's Si +2.89 e and 4.2 Å³", "elastic_dipole_eV": {"r²SCAN": [20.7, 20.7, 11.9, 0.0, 0.0, 0.0], "HSE06": [21.3, 21.3, 12.6, 0.0, 0.0, 0.0], "PBEsol": [18.9, 18.9, 9.8, 0.0, 0.0, 0.0]}, "relaxation_volume_Å3": {"r²SCAN": 12.5, "HSE06": 12.7, "PBEsol": 11.4}, "relaxation_volume_with_the_Fermi_level_at_the_conduction_band_Å3": {"r²SCAN": 13.3, "HSE06": 13.4, "PBEsol": 11.8}}, "saddle": {"charge": 2, "net_spin_μB": 5, "structure_in_r²SCAN": {"point_group_within_0.04_Å": "1", "in_words": "One Mn lies between the sites, with 2 C at 1.87 to 1.98 Å, 1 C at 2.19 Å, 3 Si at 2.21 to 2.28 Å and 1 Si at 2.71 Å. One Si lies between the sites, with 4 C at 1.79 to 2.03 Å and 1 Mn at 2.22 Å. A site of Si, which in the perfect crystal has 4 neighbours at a mean 1.89 Å, is empty, with 3 C at 1.93 to 2.04 Å and 1 C at 2.25 Å from its middle. The host's other largest moves are C by 0.37 Å. The largest moments, in μB, are 3.61 on Mn, 0.15 on C, 0.11 on Si and 0.11 on C.", "nearest_atoms_Å": ["Si -0.29 0.36 -0.95", "Mn 0.49 -0.65 0.87", "C -1.84 1.23 -0.68", "C -0.18 0.32 2.33", "C 1.36 1.17 -0.62", "C -0.22 -1.59 -0.72", "C -0.21 0.29 -2.98", "C 1.34 -2.35 1.95", "Si 1.44 -0.55 2.87", "Si 1.44 -2.51 -0.02", "Si 2.91 0.27 0.07"]}, "Bader_charges_and_volumes_in_r²SCAN": "Mn +0.93 e and 9.2 Å³; Si +2.78 e and 4.4 Å³", "elastic_dipole_eV": {"r²SCAN": [19.6, 17.9, 24.7, 2.6, 3.0, -2.0], "HSE06": [19.3, 17.6, 26.3, 3.2, 3.0, -1.9], "PBEsol": [19.2, 17.5, 21.1, 2.1, 2.7, -2.0]}, "relaxation_volume_Å3": {"r²SCAN": 14.6, "HSE06": 14.5, "PBEsol": 13.9}, "relaxation_volume_with_the_Fermi_level_at_the_conduction_band_Å3": {"r²SCAN": 15.4, "HSE06": 15.3, "PBEsol": 14.3}}, "hop": {"largest_moves_between_its_ends": "Mn by (-1.5, -2.7, 0.0) Å", "barrier_eV": {"r²SCAN": 2.37, "HSE06": 2.25, "PBEsol": 2.63}, "migration_dipole_eV": {"r²SCAN": [-1.1, -2.9, 12.9, 2.6, 3.0, -2.0], "HSE06": [-2.0, -3.7, 13.7, 3.2, 3.0, -1.9], "PBEsol": [0.4, -1.4, 11.4, 2.1, 2.7, -2.0]}, "migration_volume_Å3": {"r²SCAN": 2.1, "HSE06": 1.9, "PBEsol": 2.5}, "slopes_of_the_barrier": {"meV_per_%_of_biaxial_strain": {"(0 0 1)": {"r²SCAN": 63, "HSE06": 84, "PBEsol": 35}}, "meV_per_%_of_strain_under_uniaxial_stress": {"[1 0 0]": {"r²SCAN": 15, "HSE06": 23, "PBEsol": 3}, "[1 1 0]": {"r²SCAN": 51, "HSE06": 58, "PBEsol": 40}, "[0 1 0]": {"r²SCAN": 9, "HSE06": 18, "PBEsol": -3}}}, "classical_rates_with_an_assumed_prefactor_of_1e13_per_s": {"at_400_°C": {"log10_of_hops_per_s": {"r²SCAN": -4.7, "HSE06": -3.8, "PBEsol": -6.7}, "factor_at_1_GPa_of_pressure": {"r²SCAN": 0.8, "HSE06": 0.82, "PBEsol": 0.76}, "range_of_the_methods_in_decades": 2.9}, "at_1000_°C": {"log10_of_hops_per_s": {"r²SCAN": 3.6, "HSE06": 4.1, "PBEsol": 2.6}, "factor_at_1_GPa_of_pressure": {"r²SCAN": 0.89, "HSE06": 0.9, "PBEsol": 0.87}, "range_of_the_methods_in_decades": 1.5}}}, "agreement_of_the_methods": "Each of the defect's volumes and slopes has 3 methods. Of the 9 that aren't close to zero, they differ on the sign of 1 (the uniaxial slope for the barrier on [0 1 0]), and their range is a median 26% of the largest size.", "series_in_r²SCAN": {"hydrostatic_pressure": {"volume_change_%": [-1.5, 0.0, 1.5], "pressure_GPa": [3.51, 0.0, -3.3], "lowest_form": {"mean_distance_from_Mn_to_its_4_nearest_C_Å": [1.947, 1.956, 1.965]}, "saddle": {"mean_distance_from_Mn_to_its_2_nearest_C_Å": [1.916, 1.926, 1.937]}, "barrier_eV": [2.41, 2.365, 2.32]}, "biaxial_strain_on_(0 0 1)": {"strain_%": [-2.0, -1.0, 0.0, 1.0, 2.0], "stress_GPa": [-13.58, -6.51, 0.0, 5.98, 11.45], "volume_change_per_unit_strain": 1.82, "lowest_form": {"mean_distance_from_Mn_to_its_4_nearest_C_Å": [1.935, 1.946, 1.956, 1.967, 1.978]}, "saddle": {"mean_distance_from_Mn_to_its_2_nearest_C_Å": [1.918, 1.923, 1.926, 1.929, 1.937]}, "barrier_eV": [2.224, 2.298, 2.365, 2.424, 2.473]}, "uniaxial_stress_along_[1 0 0]_unless_another_is_named": {"strain_%": [-1.0, 0.0, 1.0], "stress_GPa": [-5.12, 0.0, 4.86], "volume_change_per_unit_strain": 0.73, "lowest_form": {"mean_distance_from_Mn_to_its_4_nearest_C_Å": [1.952, 1.956, 1.961]}, "saddle": {"direction": ["[1 1 0]", null, "[0 1 0]"], "mean_distance_from_Mn_to_its_2_nearest_C_Å": [1.922, 1.926, 1.927]}, "barrier_eV": [2.311, 2.365, 2.373]}}, "run_times": ["r²SCAN relaxation and search for lower states of the perfect supercell, in the DFT code (160 atoms): 89 s on 8 vCPUs (AMD EPYC).", "r²SCAN relaxation and search for lower states, in the DFT code (161 atoms): 197 s on 8 vCPUs (Intel Xeon).", "r²SCAN relaxations and searches for lower states under strain of the perfect supercell, in the DFT code, 5 runs (160 atoms): 114 to 222 s each on 8 vCPUs (AMD EPYC).", "r²SCAN relaxations and searches for lower states under strain, in the DFT code (161 atoms): 722 s on 8 vCPUs (AMD EPYC).", "r²SCAN saddle search and search for lower states, in the DFT code (161 atoms): 1,381 s on 8 vCPUs (AMD EPYC).", "r²SCAN saddle searches and searches for lower states under strain, in the DFT code (161 atoms): 999 s on 8 vCPUs (AMD EPYC).", "HSE06 relaxation and search for lower states of the perfect supercell, in the DFT code (160 atoms): 23 s on one H100.", "HSE06 relaxation and search for lower states, in the DFT code (161 atoms): 30 s on one H200.", "HSE06 saddle search and search for lower states, in the DFT code (161 atoms): 62 s on one H200.", "PBEsol relaxation and search for lower states of the perfect supercell, in the DFT code (160 atoms): 33 s on 8 vCPUs (AMD EPYC).", "PBEsol relaxation and search for lower states, in the DFT code (161 atoms): 52 s on 8 vCPUs (AMD EPYC).", "PBEsol saddle search and search for lower states, in the DFT code (161 atoms): 174 s on 8 vCPUs (Intel Xeon)."]}